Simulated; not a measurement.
{"formula": "NaYb2OsO6", "space_group": "Pmn2_1", "property": "Mössbauer parameters", "of": {"nucleus": "189Os"}, "method": {"name": "r²SCAN", "program": "dft", "known_error": "These runs use the DFT code's usual PAW data, as the ground state did."}, "notes": ["The parameters are for atoms at rest. Velocities are for the γ ray of 36.2 keV. The coupling is eQVzz, for the ground level's tabulated quadrupole moment Q of +860 mb (Stone, IAEA, INDC(NDS)-0833, 2021).", "The hyperfine field rests on the calculated magnetic order, leaves out its orbital and dipolar parts, which can be as large, and isn't given as a value. It has hardly been tested at this nucleus, and may be several times off.", "The isomer shift is against a source of ¹⁸⁹Ir, from the density at the nucleus by a straight line that is fitted to the measured shifts of 5 sites. So few sites, none of them in an alloy, make the known error itself unsure, and three of them are complex ions, which we calculated in salts of our own choice. We haven't compared this nucleus's calculated couplings with measured ones.", "Spin–orbit coupling is left out, which can move the gradients at and beside Yb and Os. In our tests it moved some heavy elements' by next to nothing, and Bi's in Bi₂Se₃ by over half.", "The gradients are those of the magnetic state, whose order, uneven filling of the orbitals or slight distortion can give a site a gradient or an asymmetry that the structure's symmetry forbids.", "The gradient at Os depends on how its open d shell is filled, which spin–orbit coupling, left out here, can change. In our tests on four salts of Fe with nearly degenerate d orbitals, the splittings were mostly 1.6 to 3 times too large.", "The remaining notes are on the crystal's structure and ground state.", "r²SCAN binds trivalent Yb too weakly, by about 0.6 eV for each Yb atom beyond its usual error, and divalent YbCl₂ by 0.4, in our tests against measurement. It also puts Yb's filled 4f levels too high, which narrows the gap of a compound of divalent Yb or closes it.", "Beside the open 4f shell of trivalent Ce, Eu or Yb, the gap in r²SCAN usually opens at the 4f levels, and was 4 to 8 times too narrow in our tests on five oxides.", "The magnetic orders were compared without spin–orbit coupling, which is strong on Os, and can change which is lowest.", "r²SCAN can choose the wrong magnetic order, or give one to a crystal that really has none."], "caution": "The crystal's structure or ground state is in some doubt; see the notes after the results.", "structure": {"cell": {"a": 8.857, "b": 5.626, "c": 5.34}, "sites": [["Na", "2a", 0, 0.2176, 0], ["Yb", "4b", 0.2051, 0.7453, 0.0744], ["Os", "2a", 0, 0.7584, 0.576], ["O", "2a", 0, 0.5827, 0.8892], ["O", "2a", 0, 0.9273, 0.2635], ["O", "4b", 0.1537, 0.9676, 0.7308], ["O", "4b", 0.1583, 0.5532, 0.4346]], "relaxed_in": "r²SCAN", "starting_structure": "a guess, made by putting other elements into another crystal's structure, and relaxing or resizing it with learned potentials"}, "values": {"sites": {"Os": {"isomer_shift_mm_per_s": -0.31, "quadrupole_coupling_mm_per_s": -5.33, "Vzz_1e21_V_per_m2": -7.49, "asymmetry": 0.07, "Vzz_axis": "at 12° to its shortest bond (to O)", "contact_hyperfine_field_T": null}}}, "ground_state": {"method": "r²SCAN", "program": "dft", "energy_above_hull_meV_per_atom": 22, "magnetic_order": "ferrimagnetic", "kind_of_order_is_decided_in_this_method": false}, "notes_on_the_results": {"notes": ["At Os the calculation gives a contact hyperfine field of size 96.3 T.", "By Löwdin's projections in the DFT code, Os's d orbitals hold 5.65 electrons, and dxy + dx²−y² − (dxz + dyz)/2 − dz² is +0.06, with z along the axis of Vzz. These counts move charge from anions to cations, so they compare only between sites with like neighbours, and to about 0.03 electron. A positive imbalance makes Vzz more positive, but uneven p orbitals, which aren't counted, often outweigh it.", "The remaining notes are on the crystal's structure and ground state.", "The crystal's relaxation began in space group P2_1/c with 20 atoms in the primitive cell, and didn't keep that symmetry.", "Started from a learned potential's guess instead, DFT relaxes the crystal into another form, with space group P2_1/c and 12.10 Å³ per atom, which is 5 meV per atom lower."]}, "run_times": {"this_property": ["r²SCAN single point with electric field gradients (40 atoms, 90 k-points, spin-polarised): 2.5 min on 16 vCPUs (Intel Xeon).", "r²SCAN single point (40 atoms, 90 k-points, spin-polarised): 14 min on 16 vCPUs (Intel Xeon).", "Together these used 4.5 vCPU-hours."]}}